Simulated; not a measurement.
{"formula": "GeTe2", "space_group": "I-42d", "property": "refractive index and optical absorption", "method": {"name": "r²SCAN+rVV10 by independent particles, moved to HSE06's gap, without excitons, local fields, phonons or spin–orbit coupling", "program": "dft", "known_error": "In our tests on 54 crystals with direct gaps over 1.2 eV, it missed the refractive index measured below the gap by 3% on average, while Abbe numbers were about a quarter too high, and absorption near the edge was often only half the measured."}, "notes": ["If p, d or f levels of Te form a band edge, spin–orbit coupling mixes them, which can brighten a weak or forbidden transition, though not one that parity forbids.", "The remaining notes are on the crystal's structure and ground state.", "With spin–orbit coupling a gap in r²SCAN+rVV10 is usually too narrow, so it needn't be nearer the real one than the gap without."], "caution": "Some of these results are doubtful; see the notes after them.", "structure": {"cell": {"a": 6.148, "c": 10.745}, "sites": [["Ge", "4a", 0, 0, 0], ["Te", "8d", 0.261, 0.25, 0.125]], "relaxed_in": "r²SCAN+rVV10", "starting_structure": "a calculated one from the Alexandria database"}, "values": {"refractive_index_at_long_wavelengths": 3.27, "electronic_permittivity": 10.7, "refractive_index_at_589_nm": 3.9, "refractive_index_at_589_nm_by_polarisation": {"across c": 4.03, "along c": 3.73}, "birefringence_at_long_wavelengths": 0.026, "birefringence_at_589_nm": 0.302, "abbe_number": null, "onset_of_direct_absorption_at_1_per_μm_eV": 1.76, "onset_above_band_gap_eV": 0.96, "onset_of_direct_absorption_at_10_per_μm_eV": 1.83, "direct_absorption_at_589_nm_per_μm": 30, "efficiency_of_an_ideal_solar_cell_0.5_μm_thick_by_direct_absorption_percent": 9.7}, "ground_state": {"method": "r²SCAN+rVV10", "program": "dft", "energy_above_hull_meV_per_atom": 25, "magnetic_order": "none"}, "notes_on_the_results": {"notes": ["Every transition is moved up by 0.43 eV, which makes the least direct gap 1.60 eV, as in HSE06. The band gap in HSE06 is 0.79 eV, and without phonons nothing is absorbed between the two.", "The transition across r²SCAN+rVV10's least direct gap, at Γ, is forbidden or nearly so: its Kane energy 2|p|²/m is under 0.01 eV. The first transition at that point whose mean Kane energy is 1 eV or more lies 0.29 eV higher.", "The polarisations' onsets lie close together: their spread, from where one reaches 1 per μm to where all do, is 0.02 eV.", "Up to 9 eV, the mean ε₂, smoothed, has peaks of 12 at 2.3 eV and 15 at 4.6 eV.", "Light of 589 nm lies above the direct gap, so the index there is the real part of a complex one, which we haven't tested and which can change fast with the wavelength. The mean index doesn't rise from 656 nm to 486, where it is 4.73 and 3.13, so it has no Abbe number.", "Sunlight (AM1.5G) offers 55.0 mA/cm² above the band gap of 0.79 eV, of which a film 500 nm thick on a mirror, with no reflection at its front, absorbs 21.8. With only the radiative loss of a perfect absorber with that gap, a film's efficiency would be 9.7%. That counts only direct absorption. With so indirect a gap a real film also absorbs with a phonon's help, as silicon does, and could be far more efficient.", "Spin–orbit coupling, which is left out, narrows the least direct gap by 0.34 eV, and may move the onsets by as much. A solar cell's efficiency could be far from this one.", "The onsets share the error of HSE06's gap. In our tests on 27 semiconductors to which it gave under 1 eV, HSE06 missed the measured gap by 0.2 eV on average.", "The remaining notes are on the crystal's structure and ground state.", "In r²SCAN+rVV10, a gap as narrow as this crystal's is often half the real one, or less."]}, "run_times": {"this_property": ["HSE06 single point with band energies (6 atoms, 75 k-points, bands at 3 k-points): 69 s on 16 vCPUs (AMD EPYC).", "r²SCAN+rVV10 single point with independent-particle optics, 2 runs (6 atoms, 200 k-points): 28 s (1 k-point for the optics, 11 empty bands) and 3.0 min (36 empty bands) on 4 vCPUs (AMD EPYC).", "Together these used 32 vCPU-minutes."]}}